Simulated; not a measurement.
{"film": "amorphous InGaZnO₄", "defect": "an oxygen vacancy", "method": "Plane-wave PAW DFT in VASP 6.6.1, with the potentials In_d, Ga_d_GW, Zn, O and H, at 450 eV, in a periodic amorphous cell of about 72 metal atoms, made self-consistent at the one k-point (¼, ¼, ¼). Each run begins with a rough one in PBEsol, which in a charged cell gives a BRMIX warning, as it starts from neutral atoms. Every run is a single point at a structure that r²SCAN relaxed in our DFT code, in a cell that a learned potential had quenched. A defect's structure is a minimum from a search about one site. It needn't be the lowest there, nor its charge the stable one. The cell has one defect for about 100 O, and a uniform background cancels any charge. Its O are matched to the perfect film's by the least movement, which also names any vacant site, and a distance from the defect is from the nearest of that site and its H. r²SCAN and LAK are meta-GGAs, and HSE06 is a screened hybrid. A shift is a core electron's binding energy, as XPS sees it, less its element's mean in the perfect cell. An initial-state shift has no hole, and is that of the depth of r²SCAN's 1s level, for the metals too. A shift with the hole comes from the cost in total energy of taking an electron from one atom's O 1s, In 3d, Ga 2p or Zn 2p shell and out of the cell, while the valence electrons relax, without spin, and the atoms and the other core electrons are held. That cost less the 1s level's depth is set against its mean over eight O, or two atoms of that metal, drawn at random from the perfect cell, and the difference is added to the initial-state shift. A defect's cell is aligned with the perfect one on the levels of the half of the atoms that lie furthest from the defect. The atoms described are any hydroxyl's O, the nearest metal to any H on metal and, where electrons are trapped, the nearby metal or pair of metals whose spheres gain most s electrons in r²SCAN. Beside an H, those must also match the metals that hold the electrons in our DFT code. If that leaves no O or no metal, the most changed one is added, which is that within 4 Å whose 1s level the defect moves most, up or down. In, Ga and Zn count as bonded to O within 2.65, 2.35 and 2.5 Å, and to H within 2.45, 2.2 and 2.25, and H to O within 1.3.", "film's_making": "The film is modelled by 8 cubic, periodic and stoichiometric cells of 168 atoms, with no surface and no hydrogen of their own. A learned potential cooled each from a melt, at 10 K/ps from 1,900 to 700 K, at no pressure. r²SCAN relaxed the cells to zero pressure, though a cube keeps a shear stress of about 1 GPa, and aged them: it put a vacancy (neutral, and +2) or a proton at each O, or a hydride beside each metal atom, relaxed, undid that and relaxed again, and kept any form that was over 0.04 eV lower with no O–O or metal–metal bond. A wider search can still find lower ones. A sputtered or ALD film isn't made so, and its structure may differ.", "known_errors": "An initial-state shift can have the wrong sign beside a defect: in our first 450 or so defects, r²SCAN's hole added 0.4 to 1.0 eV at a hydroxyl, and took 0.3 to 1.0 eV from a metal with trapped electrons, 0.2 ± 0.1 from a hydride's metal and 0.1 ± 0.2 from an O beside a vacancy. Beside a charged defect that was alone, with no free carriers, the shifts would be roughly 0.2 eV higher for each positive charge and lower for each negative one, which can be 100% of them, and that isn't added. The few drawn atoms leave the zero of the shifts with a hole unsure by about 0.04 eV, or 8% of a shift of 0.5 eV. In five defects' cells, a cutoff of 600 eV or four k-points moved r²SCAN's shifts by at most 0.01 eV, or 2% of their mean size. Between gases, such shifts were within about 5% of those of PySCF with all electrons, though each metal had only two or three gases. No larger cell was tried, and no second code has repeated a film.", "lab_check": "Against hydroxyls' measured O 1s shifts in eight crystalline hydroxides and oxyhydroxides, r²SCAN's were 14% (0.16 eV) off on average, mostly too small, which passes our bar of 25%. LAK's and HSE06's were 12% off. In amorphous InGaZnO₄, ZnGa₂O₄ and ZnAl₂O₄, seven separations of O 1s from a metal's line, less the same in that metal's own oxide, were 92% (0.23 eV) off in r²SCAN, which misses that bar, though the sources themselves scatter by 0.1 to 0.3 eV. The shifts of metal–metal bonds in GaSe and InSe had the right sign and were 33% too small, but are too few for a test. No shift at a vacancy or a hydride was checked.", "series": "XPS shifts: oxygen vacancies in amorphous InGaZnO₄", "cell": {"name": "cell 8, site 126", "atoms_with_no_defect": "In24 Ga24 Zn24 O96", "side_Å": 12.92, "film's_density_g/cm³": 5.84}, "charge": "+2", "metals_about_the_vacant_site_in_the_perfect_film": "GaZn2", "atoms_within_4_Å_of_the_defect_or_described_below,_by_their_numbers_in_this_cell,_xyz_in_Å": "the vacant site: 0.00 0.00 0.00; O 83: 0.49 0.80 -1.67; Zn 66: 0.39 -1.33 -1.43; Zn 56: 1.60 1.24 -0.25; O 87: 1.40 -1.17 1.77; Ga 43: -0.25 -0.80 2.45; O 127: -1.64 -1.56 1.55; O 88: -0.44 0.97 2.57; Ga 33: -1.26 0.86 -2.43; O 73: -1.36 -1.00 -2.34; O 148: 0.29 -2.95 -0.36; O 144: 1.91 2.11 1.41; O 108: 3.28 0.16 -0.14; O 143: -2.17 2.18 -1.65; O 94: 1.84 -1.21 -2.78; In 18: 3.01 0.06 2.21; O 113: -3.33 1.15 1.24; Ga 37: 0.72 2.38 2.86; Zn 61: -2.09 2.03 2.44; In 17: 1.51 -3.21 1.39; Zn 53: -1.41 -3.44 0.83; Zn 52: -2.80 -2.23 -1.76", "about_this_form": ["The film doesn't go back once this defect is undone, so its changes include a lasting rearrangement."], "atoms": [{"line": "O 1s of atom 83", "is": "the most changed O within 4 Å", "neighbours_(and_how_many_O_each_metal_has)": "Zn at 1.85 Å (3 O), Ga at 1.92 Å (4 O), Zn at 2.14 Å (4 O), In at 2.41 Å (6 O)", "from_the_defect_Å": 1.92, "in_the_perfect_film": "Ga at 1.86 Å (4 O), Zn at 1.93 Å (4 O), In at 2.11 Å (5 O)", "moved_from_there_Å": 0.85, "initial-state_shift_in_r²SCAN_eV": 0.35, "of_which_the_change_from_the_perfect_film_eV": 0.92, "shift_with_the_hole_eV": {"r²SCAN": 0.25, "LAK": 0.24, "HSE06": 0.23}}, {"line": "Zn 2p of atom 56", "is": "the most changed metal within 4 Å", "neighbours": "O at 1.85, 1.90 and 2.00 Å; nearest metal Zn at 3.00 Å", "from_the_defect_Å": 2.04, "in_the_perfect_film": "O at 1.93, 1.94, 2.03 and 2.07 Å; nearest metal Zn at 2.99 Å", "moved_from_there_Å": 0.2, "initial-state_shift_in_r²SCAN_eV": 1.02, "of_which_the_change_from_the_perfect_film_eV": 1.08, "shift_with_the_hole_eV": {"r²SCAN": 0.92, "LAK": 0.93, "HSE06": 0.99}}], "other_atoms_within_4_Å": {"columns": "the atom (and its neighbours), its distance from the defect in Å, its initial-state shift in r²SCAN, and the change in that from the perfect film, in eV", "rows": ["Zn 66 (4 O) 1.98 0.55 0.67", "O 87 (In2Ga) 2.53 0.44 0.32", "Ga 43 (4 O) 2.59 -0.06 0.30", "O 127 (InGaZn, was InGa2Zn) 2.74 0.00 -0.34", "O 88 (Ga2Zn) 2.78 -0.23 -0.25", "Ga 33 (4 O) 2.87 0.12 0.40", "O 73 (GaZn3) 2.89 0.48 0.14", "O 148 (InZn3) 2.98 0.34 0.24", "O 144 (InGaZn2) 3.18 0.55 0.10", "O 108 (In2Zn2) 3.29 0.02 0.11", "O 143 (Ga2Zn) 3.49 0.03 0.18", "O 94 (In2GaZn, was InGaZn) 3.55 0.40 0.19", "In 18 (6 O) 3.73 0.18 0.09", "O 113 (InGaZn) 3.73 0.27 -0.12", "Ga 37 (5 O, was 4 O) 3.79 0.03 -0.14", "Zn 61 (4 O) 3.81 0.25 -0.26", "In 17 (5 O) 3.81 0.29 0.22", "Zn 53 (5 O) 3.81 0.01 0.03", "Zn 52 (4 O) 3.99 -0.47 -0.05"]}, "initial-state_shifts_in_r²SCAN_of_the_cell's_95_O": {"mean_change_from_the_perfect_film_of_the_11_within_4_Å_eV": 0.13, "greatest_eV": {"here": 1.0, "at_the_same_sites_in_the_perfect_film": 0.99}, "number_over_+0.8_eV": {"here": 2, "at_the_same_sites_in_the_perfect_film": 1}}, "rough_addition_to_the_shifts_beside_the_defect_if_it_were_alone,_with_no_background_or_free_carriers,_as_a_point_charge_in_the_film's_calculated_static_permittivity_eV": 0.39, "mean_seconds_for_one_hole_on_16_vCPUs,_with_the_last_two_starting_from_r²SCAN's_orbitals": {"the start in PBEsol": 209, "r²SCAN": 347, "LAK": 406, "HSE06": 2148}, "run_times": ["r²SCAN ground state, with core levels and field gradients, in VASP, 2 runs (167 to 168 atoms): 492 to 657 s each on 16 vCPUs (AMD EPYC).", "single points with a core hole in r²SCAN, then LAK, then HSE06, in VASP, 2 runs (167 atoms): 2,412 to 3,813 s each on 16 vCPUs (AMD EPYC, Intel Xeon).", "LAK ground state, with core levels and field gradients, in VASP (167 atoms): 723 s on 16 vCPUs (AMD EPYC).", "HSE06 ground state, with core levels and field gradients, in VASP (167 atoms): 3,466 s on 16 vCPUs (AMD EPYC)."]}